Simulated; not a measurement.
{"formula": "CuC6N2H4SCl", "space_group": "Ima2", "property": "large polarons", "method": {"name": "r²SCAN+rVV10, by Fröhlich's model and Feynman's solution of it, from the band masses, the Born charges and the vibrations at Γ, with the response to a field in r²SCAN", "program": "dft", "known_error": "In our tests on six simple semiconductors and halides, the electrons' coupling lay within 20% of the value that follows from measurements in five (listed by Devreese, arXiv:cond-mat/0004497) and was half of it in CuCl (whose measured phonon we took from memory), and holes, edges of d or f bands and compounds of Pb, Bi or Po weren't tested."}, "notes": ["Masses are in electron masses, at the polar phonons' energy from each band edge, and α is the Fröhlich coupling. The model leaves out short-range forces, which can trap a carrier whatever its α.", "Here k is in the reciprocal vectors of the cell that is given.", "The remaining notes are on the crystal's structure and ground state.", "r²SCAN binds monovalent Cu in halides too weakly against divalent Cu and the metal, by 0.3 to 0.5 eV for each Cu atom in our tests against measurement. So it makes the real CuCl, CuBr and CuI unstable, and halides with less Cu too stable.", "r²SCAN+rVV10 puts Cu's and Ag's filled d levels too high, so such a compound's gap is typically 0.6 to 1.1 eV too narrow, and can close."], "caution": "Some of these results are doubtful; see the notes after them.", "structure": {"cell": {"a": 12.108, "b": 3.728, "c": 15.456}, "sites": [["Cu", "4a", 0, 0, 0], ["C", "8c", 0.1323, 0.2376, 0.3085], ["C", "8c", 0.191, 0.1227, 0.8794], ["C", "8c", 0.1914, 0.0973, 0.2408], ["N", "8c", 0.1474, 0.5238, 0.4518], ["H", "8c", 0.043, 0.2559, 0.8082], ["H", "8c", 0.1472, -0.0135, 0.186], ["S", "4b", 0.25, 0.6522, 0.5137], ["Cl", "4a", 0, 0, 0.5948]], "relaxed_in": "r²SCAN+rVV10", "starting_structure": "a measured one from the Crystallography Open Database"}, "values": {"electron_frohlich_coupling": 2.78, "electron_polaron_binding_meV": 55, "electron_polaron_mass_m_e": 4.9, "hole_frohlich_coupling": 3.1, "hole_polaron_binding_meV": 62, "hole_polaron_mass_m_e": null, "mean_longitudinal_polar_phonon_meV": 19}, "ground_state": {"method": "r²SCAN+rVV10", "program": "dft", "energy_above_hull_meV_per_atom": 294, "magnetic_order": "none"}, "notes_on_the_results": {"notes": ["ε∞ is 4.53 and ε₀ is 5.95, and 1/ε∞ − 1/ε₀, as a mean over directions, is 0.0540. The longitudinal polar modes that screen most lie between 8 and 31 meV. One mean stands for them only roughly.", "Electrons, at a point near k = (0, 0.13, 1): the conductivity mass is 2.6, and α uses ⟨√m⟩² = 2.8. Summed over the polar modes, α is 2.78, and with a mean phonon of 19 meV the length √(ħ/2mω) is 8.5 Å. The polaron is bound by 55.3 meV, and its mass is 4.9. By direction and band, the masses run from about 1.5 to 10 or more, so one mass stands for them only roughly.", "Holes, at Γ: the conductivity mass is 4.4, and α uses ⟨√m⟩² = 4.7. Summed over the polar modes, α is 3.10, and with a mean phonon of 19 meV the length √(ħ/2mω) is 6.5 Å. The polaron is bound by 61.6 meV, and its mass is 12. With the band's anisotropy, the coupling adds to the polaron's mass, to first order, as α = 4.43 would in a round band. By direction and band, the masses run from about 1.9 to 44 or more, so one mass stands for them only roughly. The conductivity mass and the polaron's mass are unsure, since they depend on how the band is interpolated and averaged between the calculated directions. The band is no ellipsoid, and by a rough estimate its warping could change the polaron's mass by over a fifth. So the polaron's mass counts as no value.", "Each band within 0.12 eV of an edge is calculated out to 0.4 Å⁻¹ from it, and interpolated smoothly between the calculated directions. The conductivity mass is from the carriers' mean squared speed in those bands, by Boltzmann's weights. Their kT is set to two fifths of the phonons' energy, so that a parabolic band's current would be carried at that energy.", "For the coupling and the range of masses, a band is taken as a parabola in each direction, which understates α and the polaron's mass where it flattens further out. Where it doesn't reach the phonons' energy, the parabola is fitted where it comes nearest to that, and is rough. In the coupling, a split-off band counts by its Boltzmann factor at 300 K, or is left out if it's over 0.04 eV away and flat in some direction. A polaron's mass is the conductivity mass times the factor that Feynman's whole solution gives for the ellipsoid that best fits its band.", "The lowest vibration at Γ, at 32 cm⁻¹, is too near zero to tell whether the crystal would distort.", "With so narrow a calculated gap, ε∞ and a light band's mass can be far off, and the polarons' values with them.", "The remaining notes are on the crystal's structure and ground state.", "Its volume ends 6% smaller than in the measured structure from which it began. The calculation leaves out thermal and zero-point expansion."]}, "run_times": {"this_property": ["r²SCAN+rVV10 finite-difference Γ-point phonons with their ground state, 2 runs (30 atoms): 6.2 min (81 k-points) and 21 min (324 k-points) on 16 vCPUs (AMD EPYC).", "r²SCAN DFPT permittivity and Born charges with their ground state (30 atoms, 81 k-points, further k-points of its own for the field's response): 29 s on 16 vCPUs (AMD EPYC).", "r²SCAN+rVV10 single point with band energies, 3 runs (30 atoms, 81 k-points): from 7 s (bands at 1 k-point) to 20 s (bands at 98 k-points) on 16 vCPUs (AMD EPYC), summing to 46 s.", "r²SCAN+rVV10 single point with band energies (30 atoms, 81 k-points, bands at 169 k-points): 54 s on 16 vCPUs (Intel Xeon).", "Together these used 7.9 vCPU-hours."]}}